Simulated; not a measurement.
{"formula": "MgSnF4", "space_group": "C2/c", "property": "large polarons", "method": {"name": "r²SCAN, by Fröhlich's model and Feynman's solution of it, from the band masses, the Born charges and the vibrations at Γ", "program": "dft", "known_error": "In our tests on six simple semiconductors and halides, the electrons' coupling lay within 20% of the value that follows from measurements in five (listed by Devreese, arXiv:cond-mat/0004497) and was half of it in CuCl (whose measured phonon we took from memory), and holes, edges of d or f bands and compounds of Pb, Bi or Po weren't tested."}, "notes": ["The values leave out spin–orbit coupling.", "The remaining notes are on the crystal's structure and ground state.", "The gap of a halide in r²SCAN is typically 25 to 35% too narrow, by our tests."], "caution": "Some of these results are doubtful; see the notes after them.", "values": {"electron_frohlich_coupling": null, "electron_polaron_binding_meV": null, "electron_polaron_mass_m_e": null, "hole_frohlich_coupling": null, "hole_polaron_binding_meV": null, "hole_polaron_mass_m_e": null, "mean_longitudinal_polar_phonon_meV": null}, "structure": {"cell": {"a": 11.641, "b": 5.588, "c": 5.428, "beta": 109.65}, "sites": [["Mg", "4e", 0, 0.1736, 0.25], ["Sn", "4c", 0.25, 0.25, 0], ["F", "8f", 0.1007, 0.0724, 0.6237], ["F", "8f", 0.1268, 0.399, 0.2451]], "relaxed_in": "r²SCAN", "starting_structure": "a calculated one from the Alexandria database"}, "ground_state": {"method": "r²SCAN", "program": "dft", "energy_above_hull_meV_per_atom": 133, "magnetic_order": "none"}, "notes_on_the_results": {"notes": ["A vibration at Γ is imaginary, at 113i cm⁻¹, so the crystal would distort. That vibration's kinetic energy is 57% Sn and 38% F. The model can't be solved with that vibration. ε∞, which doesn't depend on the vibrations, is 2.87.", "The remaining notes are on the crystal's structure and ground state.", "Another structure of this formula, one from Alexandria in space group P-1, lies 105 meV per atom below the crystal."]}, "run_times": {"this_property": ["r²SCAN DFPT Γ-point phonons, permittivity and Born charges with their ground state (12 atoms, 60 k-points, further k-points of its own for the field's response): 26 s on 16 vCPUs (Intel Xeon).", "r²SCAN single point with band energies, 2 runs (12 atoms, 60 k-points): 6 s (bands at 105 k-points) and 18 s (bands at 197 k-points) on 16 vCPUs (Intel Xeon).", "r²SCAN single point with band energies (12 atoms, 60 k-points, bands at 1 k-point): 7 s on 4 vCPUs (Intel Xeon).", "Together these used 14 vCPU-minutes."]}}